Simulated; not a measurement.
{"formula": "C4H12Cl3N4O2Rh", "space_group": "P-1", "property": "electric field gradients and quadrupole couplings", "method": {"name": "r²SCAN+rVV10", "program": "dft", "known_error": "In our tests on 74 crystals, 83 quadrupole couplings of various elements lay typically 10% from the measured ones, and within 25% four times in five, though small ones can be far off."}, "notes": ["The gradients are for atoms at rest. Vzz is the tensor's principal value of largest size. A coupling is the size of eQVzz/h, for the isotope's tabulated quadrupole moment Q (Stone, IAEA, INDC(NDS)-0833, 2021). A site's number counts its element's sites in the structure's order.", "Our tests had no ²H, and no ¹⁴N in a molecule. Where water or a CH₃, NH₃ or NH₄ group turns, a measured coupling is an average, and can be far smaller.", "The remaining notes are on the crystal's structure and ground state.", "In a crystal of molecules, the gap in r²SCAN+rVV10 was typically 35 to 45% narrower than by G₀W₀ in our tests."], "values": {"sites": {"Rh1": {"Vzz_1e21_V_per_m2": 5.5, "asymmetry": 0.67}, "Rh2": {"Vzz_1e21_V_per_m2": 6.39, "asymmetry": 0.76}, "C1": {"Vzz_1e21_V_per_m2": -3.75, "asymmetry": 0.46}, "C2": {"Vzz_1e21_V_per_m2": -3.72, "asymmetry": 0.47}, "C3": {"Vzz_1e21_V_per_m2": 1.6, "asymmetry": 0.14}, "C4": {"Vzz_1e21_V_per_m2": 1.59, "asymmetry": 0.24}, "O1": {"Vzz_1e21_V_per_m2": 21.1, "asymmetry": 0.67, "isotope": "17O", "quadrupole_coupling_size_MHz": 13.0, "highest_NQR_line_MHz": 3.64}, "O2": {"Vzz_1e21_V_per_m2": 20.9, "asymmetry": 0.66, "isotope": "17O", "quadrupole_coupling_size_MHz": 12.9, "highest_NQR_line_MHz": 3.61}, "N1": {"Vzz_1e21_V_per_m2": 12.3, "asymmetry": 0.32, "isotope": "14N", "quadrupole_coupling_size_MHz": 6.08, "highest_NQR_line_MHz": 5.05}, "N2": {"Vzz_1e21_V_per_m2": 12.4, "asymmetry": 0.3, "isotope": "14N", "quadrupole_coupling_size_MHz": 6.12, "highest_NQR_line_MHz": 5.06}, "N3": {"Vzz_1e21_V_per_m2": 2.6, "asymmetry": 0.3, "isotope": "14N", "quadrupole_coupling_size_MHz": 1.29, "highest_NQR_line_MHz": 1.06}, "N4": {"Vzz_1e21_V_per_m2": 2.5, "asymmetry": 0.38, "isotope": "14N", "quadrupole_coupling_size_MHz": 1.23, "highest_NQR_line_MHz": 1.04}, "H1": {"Vzz_1e21_V_per_m2": 2.63, "asymmetry": 0.13, "isotope": "2H", "quadrupole_coupling_size_MHz": 0.182, "highest_NQR_line_MHz": 0.142}, "H2": {"Vzz_1e21_V_per_m2": 2.71, "asymmetry": 0.15, "isotope": "2H", "quadrupole_coupling_size_MHz": 0.187, "highest_NQR_line_MHz": 0.147}, "H3": {"Vzz_1e21_V_per_m2": 2.66, "asymmetry": 0.13, "isotope": "2H", "quadrupole_coupling_size_MHz": 0.184, "highest_NQR_line_MHz": 0.144}, "H4": {"Vzz_1e21_V_per_m2": 2.72, "asymmetry": 0.15, "isotope": "2H", "quadrupole_coupling_size_MHz": 0.188, "highest_NQR_line_MHz": 0.148}, "H5": {"Vzz_1e21_V_per_m2": 3.0, "asymmetry": 0.1, "isotope": "2H", "quadrupole_coupling_size_MHz": 0.208, "highest_NQR_line_MHz": 0.161}, "H6": {"Vzz_1e21_V_per_m2": 2.91, "asymmetry": 0.09, "isotope": "2H", "quadrupole_coupling_size_MHz": 0.201, "highest_NQR_line_MHz": 0.155}, "H7": {"Vzz_1e21_V_per_m2": 2.77, "asymmetry": 0.04, "isotope": "2H", "quadrupole_coupling_size_MHz": 0.192, "highest_NQR_line_MHz": 0.146}, "H8": {"Vzz_1e21_V_per_m2": 2.75, "asymmetry": 0.04, "isotope": "2H", "quadrupole_coupling_size_MHz": 0.19, "highest_NQR_line_MHz": 0.144}, "H9": {"Vzz_1e21_V_per_m2": 2.78, "asymmetry": 0.05, "isotope": "2H", "quadrupole_coupling_size_MHz": 0.192, "highest_NQR_line_MHz": 0.147}, "H10": {"Vzz_1e21_V_per_m2": 2.75, "asymmetry": 0.06, "isotope": "2H", "quadrupole_coupling_size_MHz": 0.19, "highest_NQR_line_MHz": 0.145}, "H11": {"Vzz_1e21_V_per_m2": 2.7, "asymmetry": 0.04, "isotope": "2H", "quadrupole_coupling_size_MHz": 0.187, "highest_NQR_line_MHz": 0.142}, "H12": {"Vzz_1e21_V_per_m2": 2.77, "asymmetry": 0.03, "isotope": "2H", "quadrupole_coupling_size_MHz": 0.191, "highest_NQR_line_MHz": 0.145}, "Cl1": {"Vzz_1e21_V_per_m2": 18.6, "asymmetry": 0.14, "Vzz_axis": "towards a neighbouring Rh", "isotope": "35Cl", "quadrupole_coupling_size_MHz": 36.7, "highest_NQR_line_MHz": 18.4}, "Cl2": {"Vzz_1e21_V_per_m2": 19.2, "asymmetry": 0.11, "Vzz_axis": "towards a neighbouring Rh", "isotope": "35Cl", "quadrupole_coupling_size_MHz": 37.8, "highest_NQR_line_MHz": 19.0}, "Cl3": {"Vzz_1e21_V_per_m2": -3.67, "asymmetry": 0.34, "Vzz_axis": "at 81° to the line to its nearest atom, an H", "isotope": "35Cl", "quadrupole_coupling_size_MHz": 7.26, "highest_NQR_line_MHz": 3.7}}}, "structure": {"cell": {"a": 8.354, "b": 8.392, "c": 8.566, "alpha": 87.77, "beta": 79.98, "gamma": 81.58}, "sites": [["Rh", "1a", 0, 0, 0], ["Rh", "1g", 0, 0.5, 0.5], ["C", "2i", 0.2702, 0.4025, 0.6552], ["C", "2i", 0.3314, 0.8676, 0.903], ["C", "2i", 0.413, 0.3155, 0.7181], ["C", "2i", 0.496, 0.8065, 0.8146], ["O", "2i", 0.2485, 0.5612, 0.6814], ["O", "2i", 0.3198, 0.8458, 0.0598], ["N", "2i", 0.1036, 0.6465, 0.6238], ["N", "2i", 0.1511, 0.8883, 0.1442], ["N", "2i", 0.1731, 0.3426, 0.5815], ["N", "2i", 0.207, 0.934, 0.8445], ["H", "2i", 0.0281, 0.6875, 0.7279], ["H", "2i", 0.1234, 0.7765, 0.1865], ["H", "2i", 0.1486, 0.743, 0.5607], ["H", "2i", 0.1687, 0.9507, 0.2403], ["H", "2i", 0.199, 0.2216, 0.5583], ["H", "2i", 0.224, 0.9476, 0.7231], ["H", "2i", 0.3887, 0.322, 0.8473], ["H", "2i", 0.4076, 0.1532, 0.1321], ["H", "2i", 0.4349, 0.1901, 0.6823], ["H", "2i", 0.4931, 0.1531, 0.3086], ["H", "2i", 0.523, 0.3709, 0.6746], ["H", "2i", 0.5152, 0.675, 0.8197], ["Cl", "2i", 0.0927, 0.2442, 0.0353], ["Cl", "2i", 0.1949, 0.5362, 0.2747], ["Cl", "2i", 0.2402, 0.9724, 0.4729]], "relaxed_in": "r²SCAN+rVV10", "starting_structure": "a measured one from the Crystallography Open Database"}, "ground_state": {"method": "r²SCAN+rVV10", "program": "dft", "energy_above_hull_meV_per_atom": 253, "magnetic_order": "none"}, "notes_on_the_results": {"notes": ["By Löwdin's projections, Cl1's p orbital along the axis of Vzz holds 1.61 electrons, and the two across it 1.94 each on average; Cl2's p orbital along the axis of Vzz holds 1.62 electrons, and the two across it 1.94 each on average; Cl3's p orbital along the axis of Vzz holds 1.96 electrons, and the two across it 1.86 each on average. These counts move charge from anions to cations, so they compare only between sites with like neighbours, and to about 0.03 electron. In our tests such counts followed large changes of a gradient, but not always those of about 10%."]}, "run_times": {"this_property": ["r²SCAN+rVV10 single point with electric field gradients (52 atoms, 80 k-points): 25 s on 16 vCPUs (AMD EPYC).", "r²SCAN+rVV10 single point (52 atoms, 80 k-points): 43 s on 16 vCPUs (AMD EPYC).", "Together these used 18 vCPU-minutes."]}}